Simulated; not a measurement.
{"formula": "Ta6WRh", "space_group": "Pm-3", "property": "relaxed structure and formation energy", "method": {"name": "r²SCAN", "program": "dft", "known_error": "On alloys and other crystals with few anions or none in our tests, it missed measured formation enthalpies by 0.05 eV per atom and volumes by 1.5% on average. Its competing phases and elements may have used any of our builds. Put on one zero, their energies agreed within 0.13 meV per atom in nine of ten, but about one magnetic run in fifty ended in another state."}, "notes": ["A learned potential took the relaxation's first steps, and DFT finished it. No distortion of lower symmetry was looked for, except any that an order of spins or orbitals brings, so the crystal may be unstable against one.", "The values with spin–orbit coupling rest on a further run, with no atom moved. All the others leave it out.", "The hull is built from a list of measured and predicted phases of these elements, in the same method. Most of those were relaxed by a learned potential and then loosely by DFT, which in a few left the potential's cell as it was.", "In our tests the cohesive energies of 22 transition metals missed by 0.4 eV per atom on average, and a compound carries its elements' errors in proportion.", "The states at the Fermi level are averaged over about 0.1 eV.", "The formation energy is relative to bcc Ta, bcc W and fcc Rh.", "Our list of phases has no other structure of this formula, so none was compared."], "structure": {"cell": {"a": 5.176}, "sites": [["Ta", "6f", 0.2498, 0, 0.5], ["W", "1a", 0, 0, 0], ["Rh", "1b", 0.5, 0.5, 0.5]], "relaxed_in": "r²SCAN", "before_relaxation": {"source": "a calculated one from the Alexandria database", "space_group": "Pm-3", "cell": {"a": 5.204}, "sites": [["Ta", "6f", 0.2498, 0, 0.5], ["W", "1a", 0, 0, 0], ["Rh", "1b", 0.5, 0.5, 0.5]]}}, "values": {"formation_energy_eV_per_atom": -0.188, "energy_above_hull_meV_per_atom": 26, "cohesive_energy_eV_per_atom": 7.83, "band_gap_eV": 0.0, "states_at_fermi_level_per_eV_per_atom": 0.75, "unenhanced_sommerfeld_coefficient_mJ_per_K2_per_mol_of_atoms": 1.76, "density_g_per_cm3": 16.43, "volume_Å3_per_atom": 17.34, "magnetic_order": "none", "formation_energy_with_spin_orbit_eV_per_atom": -0.19, "band_gap_with_spin_orbit_eV": 0.0, "states_at_fermi_level_with_spin_orbit_per_eV_per_atom": 0.77, "dimensions_of_bonding": 3, "is_polar": false, "nearest_neighbours_Å": {"Ta–Ta": 2.59, "Ta–Rh": 2.89, "Ta–W": 2.89}, "neighbours": {"Ta": "10 Ta (2 at 2.59 and 8 at 3.17 Å), 2 W at 2.89 Å and 2 Rh at 2.89 Å", "W": "12 Ta at 2.89 Å [icosahedron]", "Rh": "12 Ta at 2.89 Å [icosahedron]"}, "lowest_mixture_of_other_formulas": [{"formula": "Ta3Rh", "space_group": "Pm-3n", "share_of_atoms": 0.5, "formation_energy_eV_per_atom": -0.364, "structure_is_by_analogy": true}, {"formula": "Ta3W", "space_group": "Immm", "share_of_atoms": 0.5, "formation_energy_eV_per_atom": -0.064, "structure_is_from": "Alexandria"}], "energy_above_that_mixture_meV_per_atom": 26}, "notes_on_the_results": {"notes": ["No lower state came from starting with parallel or opposed spins."]}, "run_times": {"relaxation_and_ground_state": ["The learned potential PET-MAD, first guess at the structure, which DFT may not use (8 atoms): 9 s on 4 vCPUs (AMD EPYC).", "r²SCAN single point, 8 runs: from 7 s (8 atoms, 256 k-points, light settings) to 22 s (16 atoms, 5×5×5 k-mesh, spin-polarised, light settings) on 4 vCPUs (Intel Xeon), summing to 1.7 min.", "r²SCAN single point, 2 runs (16 atoms, 128 k-points, spin-polarised, light settings): 13 to 15 s each on 16 vCPUs (Intel Xeon).", "r²SCAN relaxation (8 atoms, 250 k-points, 5 steps): 14 s on 4 vCPUs (Intel Xeon).", "r²SCAN single point with band energies (8 atoms, 432 k-points, bands at 100 k-points): 23 s on 4 vCPUs (Intel Xeon).", "r²SCAN single point with density of states (8 atoms, 128 k-points, 1,024-point k-mesh for the density of states): 14 s on 4 vCPUs (Intel Xeon).", "r²SCAN+SOC single point with density of states (8 atoms, 128 k-points, 1,024-point k-mesh for the density of states): 11 s on 16 vCPUs (Intel Xeon).", "Together these used 21 vCPU-minutes."]}}